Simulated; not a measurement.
{"material": "amorphous SiO₂/largely crystalline HfO₂ with an oxide layer of 75% Ba and 25% Tb", "family": "dipole layers between amorphous silica and largely crystalline hafnia", "design": {"dopant": "Tb", "codopant": "Ba", "share": 75}, "added_cations_1e14_per_cm2": {"Ba": 5.44, "Tb": 1.81}, "method": "Learned potentials made this structure. NEP89 quenched the two films, and PET-MAD relaxed them, and then, with every mass set to 25 u, melted the middle of the stack at 5000 K, held it at 3200 K for 4.5 ps, cooled it to 1400 K in 9 ps and then to 100 K, and relaxed it. r²SCAN in our DFT code at 500 eV (PAW, Γ point, dipole correction) then relaxed it for up to 12 steps, towards 0.12 eV/Å. Atoms tagged 0 stayed where the potentials put them, and those tagged 2 moved as one body. The undoped stacks' and crystalline oxides' values were calculated beforehand in our DFT code, with the same PAW files. A threshold shift is the vacuum step of a blank, which is the same stack with a layer of HfO₂, less this stack's. The learned potential is poor for open 4f shells, so it melted Y in place of Tb, and only the DFT relaxation tells the two apart. There Tb is trivalent, with its 4f electrons held in the core, so their levels are left out of the gap.", "check_against_measurements": "This method missed its check: for six elements, differences between mean shifts were 0.32 V off, where 0.25 was allowed and predicting no change gives 0.44. That supports a large change's direction, and not its size. The other quantities are unchecked. No measured shift was compared for Ba. No measured shift was compared for Tb.", "limits": "There is no silicon channel, gate metal or fixed charge, and the layer was put at the interface by hand. The potentials have no explicit long-range electrostatics. PET-MAD's energies favour large dipoles more than r²SCAN's do, so it probably exaggerates differences between layers. The slab's free faces can set its gap. The melt's height is fixed by an assumed volume for each oxide, which the added thickness mostly repeats.", "note": "This is one small glass. Its step scatters from glass to glass by 0.6 to 1.2 V, depending on the layer, so only the mean of many is a prediction. A state's shares are as our DFT code divides it among the atoms, and another division would give other shares.", "caution": "Some of these results are doubtful; see the notes after them.", "zero_of_the_shifts": "The blank only adds HfO₂ to HfO₂, which should shift nothing, yet its vacuum step lies 0.26 ± 0.05 V from that of the stack with no layer, for an unknown cause. So the zero of these shifts is unsure by about that much, and those from the blank were mostly more negative than the measured ones.", "threshold_shift_of_all_cells_V": {"mean": -1.059, "standard_error": 0.084, "cells": 127, "mean_from_the_stack_with_no_layer": -0.798}, "r2SCAN": {"vacuum_step_hafnia_less_silica_eV": -0.504, "slab_gap_eV": 3.587, "highest_filled_state_shares": {"O": 0.94, "Si": 0.0, "Hf": 0.04, "Tb": 0.0, "Ba": 0.02}, "lowest_empty_state_shares": {"O": 0.63, "Si": 0.13, "Hf": 0.03, "Tb": 0.04, "Ba": 0.17}, "threshold_shift_V": -1.02, "largest_force_left_eV_per_angstrom": 0.557, "dopants": {"Ba": {"effective_coordination_number": 5.23, "oxygen_bond_angstrom": 2.696, "share_of_its_oxygens_on_Si": 0.46, "share_of_its_oxygens_on_Hf": 0.58}, "Tb": {"effective_coordination_number": 4.3, "oxygen_bond_angstrom": 2.252, "share_of_its_oxygens_on_Si": 0.89, "share_of_its_oxygens_on_Hf": 0.0}}, "Si_O_Si_bridges": 42, "oxygens_on_one_Si": 12, "O_O_bonds": 0}, "structure_from_the_learned_potentials": {"cell_angstrom": [10.5, 10.5, 30.0], "elements": "O Si Si O O O Si O O O O Si O Si Si O Si Si O O O Si Si O O O O O O O O O Si O O O Si Si O O O Si O O O O Si O Si O Si O O O O Si O O Si Si O O Si Si O O Si O Si O O O Hf O O Hf O O Hf O O O Hf Hf Hf O O Hf O O Hf O O Hf O O O Hf O O O O O O Hf Hf O O O O O O O O O O O Hf Hf O O O O O O Hf Hf O O Hf O O Hf Hf Hf O O O O Hf O Hf Hf Hf Tb O O O O O O Ba Ba O O O Ba Ba Ba Tb Ba", "tags": "11011110011110101111101110110111100101000000001100000110011111001001000012212211222112212211122211111112211121121222122111212212221122222111122111111111111111111", "positions_angstrom": [[1.122, 0.274, 9.93], [1.11, 8.297, 11.506], [0.545, 3.571, 9.02], [2.136, 1.956, 11.846], [0.389, 4.582, 10.265], [7.679, 2.434, 12.28], [5.294, 0.365, 9.701], [4.433, 6.752, 5.433], [5.133, 9.379, 5.929], [7.74, 9.258, 12.229], [4.875, 5.532, 9.683], [1.663, 5.545, 10.687], [3.301, 3.539, 13.852], [8.955, 9.348, 7.07], [3.519, 8.655, 12.982], [5.259, 4.156, 5.489], [1.267, 6.975, 15.995], [2.265, 3.435, 12.664], [0.673, 8.393, 15.379], [6.317, 7.184, 11.951], [5.743, 4.864, 14.761], [8.358, 6.497, 8.323], [0.953, 9.477, 14.23], [6.203, 1.554, 10.277], [1.732, 2.549, 9.381], [4.256, 7.725, 7.871], [8.786, 6.582, 9.853], [0.182, 6.727, 17.171], [6.817, 6.023, 8.247], [0.321, 8.906, 12.801], [9.674, 3.913, 15.191], [3.608, 7.127, 13.342], [6.221, 8.834, 11.868], [9.848, 2.943, 8.046], [9.446, 10.3, 8.284], [4.99, 9.366, 12.876], [4.066, 5.213, 5.867], [2.285, 1.372, 10.311], [5.896, 3.523, 7.899], [5.955, 1.586, 5.974], [10.474, 4.151, 5.756], [6.244, 3.152, 6.354], [1.408, 8.662, 8.107], [2.59, 8.597, 5.866], [10.284, 9.016, 6.144], [8.441, 7.936, 7.644], [6.559, 2.862, 11.219], [0.046, 8.657, 10.313], [6.064, 0.06, 6.588], [7.864, 3.404, 6.167], [1.165, 8.214, 6.574], [2.559, 4.74, 5.42], [1.379, 4.453, 7.923], [0.721, 3.785, 13.085], [3.722, 0.764, 9.991], [1.242, 4.994, 6.371], [0.971, 6.608, 6.402], [2.485, 6.368, 9.54], [10.433, 4.832, 14.148], [0.375, 9.634, 9.038], [5.715, 9.46, 10.417], [7.011, 4.058, 10.153], [9.262, 3.897, 6.831], [3.867, 6.323, 8.66], [2.629, 8.835, 11.56], [5.434, 0.229, 8.087], [4.122, 8.143, 6.272], [0.976, 6.692, 11.607], [6.134, 4.733, 8.961], [9.126, 5.378, 7.473], [7.634, 10.082, 6.43], [3.843, 5.244, 7.466], [3.78, 2.2, 18.977], [5.495, 7.596, 22.764], [5.494, 10.319, 22.57], [0.244, 2.28, 19.304], [8.994, 7.595, 22.762], [7.246, 5.109, 24.525], [0.39, 7.214, 19.114], [7.265, 3.68, 20.493], [8.997, 10.319, 22.571], [0.244, 2.669, 24.575], [8.995, 3.816, 24.152], [8.938, 4.841, 20.434], [7.172, 2.232, 18.837], [3.744, 5.11, 24.525], [8.993, 2.345, 22.762], [3.715, 7.42, 19.372], [3.744, 7.918, 24.577], [7.244, 2.668, 24.58], [8.929, 10.24, 20.51], [0.251, 0.952, 20.924], [1.902, 0.816, 18.861], [8.996, 9.066, 24.154], [0.245, 7.918, 24.577], [0.246, 10.36, 24.528], [5.406, 6.16, 18.852], [2.04, 4.692, 20.492], [5.231, 8.708, 18.813], [3.702, 0.911, 20.807], [7.164, 6.195, 20.904], [7.345, 8.989, 20.302], [8.913, 6.362, 19.064], [0.244, 5.11, 24.525], [1.995, 3.816, 24.152], [7.037, 7.481, 19.005], [3.69, 8.899, 20.785], [9.097, 0.849, 18.842], [7.244, 10.358, 24.528], [7.236, 0.972, 20.883], [3.788, 6.183, 20.96], [8.996, 5.069, 22.568], [5.483, 3.469, 18.716], [1.996, 10.318, 22.57], [5.495, 5.07, 22.569], [5.495, 2.345, 22.765], [9.121, 3.475, 18.78], [5.495, 3.816, 24.152], [7.244, 6.481, 23.052], [2.785, 7.18, 16.465], [1.923, 3.358, 18.851], [0.298, 6.179, 20.882], [1.995, 2.344, 22.762], [10.475, 8.95, 20.162], [3.745, 2.669, 24.578], [3.744, 1.229, 23.053], [5.537, 4.772, 20.402], [7.245, 7.917, 24.579], [1.994, 5.069, 22.569], [1.995, 9.065, 24.153], [0.227, 3.652, 20.767], [2.073, 8.595, 18.858], [0.244, 6.48, 23.051], [5.496, 9.066, 24.154], [0.243, 1.23, 23.052], [1.994, 7.596, 22.761], [3.745, 10.36, 24.528], [3.787, 3.66, 20.591], [3.757, 2.0, 17.014], [1.957, 10.044, 20.4], [7.686, 8.097, 17.312], [7.244, 1.23, 23.054], [3.744, 6.481, 23.051], [5.439, 10.098, 20.418], [8.636, 7.15, 11.865], [7.318, 2.035, 16.905], [2.123, 6.055, 19.017], [5.506, 0.895, 18.917], [2.684, 4.626, 11.562], [1.142, 5.728, 14.916], [2.604, 9.572, 14.047], [8.702, 10.262, 16.482], [5.81, 2.414, 14.548], [9.422, 5.866, 13.404], [5.307, 3.429, 12.037], [0.178, 0.3, 14.6], [8.095, 5.153, 16.475], [3.486, 4.6, 16.299], [9.717, 1.235, 12.396], [4.94, 5.442, 12.866], [3.334, 9.946, 16.818]]}, "structure_after_r2SCAN": {"cell_angstrom": [10.5, 10.5, 30.0], "elements": "O Si Si O O O Si O O O O Si O Si Si O Si Si O O O Si Si O O O O O O O O O Si O O O Si Si O O O Si O O O O Si O Si O Si O O O O Si O O Si Si O O Si Si O O Si O Si O O O Hf O O Hf O O Hf O O O Hf Hf Hf O O Hf O O Hf O O Hf O O O Hf O O O O O O Hf Hf O O O O O O O O O O O Hf Hf O O O O O O Hf Hf O O Hf O O Hf Hf Hf O O O O Hf O Hf Hf Hf Tb O O O O O O Ba Ba O O O Ba Ba Ba Tb Ba", "tags": "11011110011110101111101110110111100101000000001100000110011111001001000012212211222112212211122211111112211121121222122111212212221122222111122111111111111111111", "positions_angstrom": [[1.147, 0.238, 9.854], [0.902, 8.256, 11.465], [0.545, 3.571, 9.02], [2.042, 1.89, 11.816], [0.314, 4.613, 10.204], [7.371, 2.402, 12.358], [5.265, 0.349, 9.697], [4.433, 6.752, 5.433], [5.133, 9.379, 5.929], [7.457, 9.202, 12.489], [4.873, 5.535, 9.672], [1.586, 5.565, 10.629], [3.091, 3.478, 13.756], [8.955, 9.348, 7.07], [3.242, 8.614, 12.966], [5.259, 4.156, 5.489], [0.761, 6.545, 16.014], [2.102, 3.394, 12.54], [0.627, 7.994, 15.248], [6.08, 7.153, 11.974], [5.47, 4.564, 14.67], [8.358, 6.497, 8.323], [0.617, 9.219, 14.228], [6.21, 1.532, 10.207], [1.725, 2.556, 9.386], [4.256, 7.725, 7.871], [8.731, 6.584, 9.869], [-0.666, 6.445, 16.813], [6.817, 6.023, 8.247], [0.027, 8.747, 12.752], [9.278, 3.448, 14.707], [3.359, 7.1, 13.383], [5.989, 8.799, 11.954], [9.848, 2.943, 8.046], [9.446, 10.3, 8.284], [4.707, 9.354, 12.896], [4.066, 5.213, 5.867], [2.251, 1.342, 10.283], [5.896, 3.523, 7.899], [5.955, 1.586, 5.974], [10.474, 4.151, 5.756], [6.244, 3.152, 6.354], [1.408, 8.662, 8.107], [2.59, 8.597, 5.866], [10.284, 9.016, 6.144], [8.441, 7.936, 7.644], [6.412, 2.847, 11.165], [-0.081, 8.665, 10.248], [6.064, 0.06, 6.588], [7.864, 3.404, 6.167], [1.165, 8.214, 6.574], [2.559, 4.74, 5.42], [1.379, 4.453, 7.923], [0.539, 3.736, 12.866], [3.711, 0.783, 9.991], [1.242, 4.994, 6.371], [0.971, 6.608, 6.402], [2.473, 6.385, 9.532], [10.139, 4.595, 13.989], [0.353, 9.628, 9.012], [5.625, 9.46, 10.476], [6.988, 4.049, 10.166], [9.262, 3.897, 6.831], [3.867, 6.323, 8.66], [2.415, 8.803, 11.527], [5.434, 0.229, 8.087], [4.122, 8.143, 6.272], [0.848, 6.655, 11.56], [6.134, 4.733, 8.961], [9.126, 5.378, 7.473], [7.634, 10.082, 6.43], [3.843, 5.244, 7.466], [2.632, 1.592, 18.746], [4.395, 6.931, 22.445], [4.394, 9.654, 22.252], [-0.847, 1.634, 18.994], [7.894, 6.93, 22.444], [6.146, 4.445, 24.206], [-0.708, 6.626, 18.861], [6.191, 3.025, 20.196], [7.897, 9.654, 22.252], [-0.856, 2.004, 24.256], [7.894, 3.152, 23.833], [7.852, 4.181, 20.11], [6.091, 1.571, 18.528], [2.643, 4.445, 24.207], [7.892, 1.68, 22.444], [2.608, 6.773, 18.97], [2.644, 7.253, 24.258], [6.144, 2.003, 24.262], [7.839, 9.604, 20.199], [-0.85, 0.312, 20.605], [0.86, 0.206, 18.582], [7.896, 8.401, 23.835], [-0.855, 7.253, 24.258], [-0.855, 9.696, 24.209], [4.356, 5.487, 18.503], [0.924, 4.064, 20.194], [4.212, 8.041, 18.51], [2.622, 0.273, 20.531], [6.096, 5.557, 20.553], [6.279, 8.334, 19.989], [7.883, 5.688, 18.69], [-0.857, 4.446, 24.207], [0.895, 3.151, 23.833], [5.966, 6.834, 18.687], [2.628, 8.272, 20.414], [8.028, 0.188, 18.512], [6.144, 9.694, 24.209], [6.138, 0.331, 20.531], [2.698, 5.547, 20.606], [7.896, 4.405, 22.249], [4.433, 2.821, 18.435], [0.895, 9.654, 22.252], [4.395, 4.405, 22.25], [4.395, 1.68, 22.446], [8.018, 2.821, 18.433], [4.395, 3.152, 23.833], [6.144, 5.816, 22.733], [2.199, 6.576, 16.76], [0.812, 2.735, 18.586], [-0.823, 5.53, 20.594], [0.895, 1.679, 22.444], [9.356, 8.304, 19.916], [2.644, 2.004, 24.259], [2.644, 0.565, 22.735], [4.462, 4.138, 20.093], [6.145, 7.253, 24.26], [0.894, 4.405, 22.25], [0.895, 8.401, 23.834], [-0.9, 3.0, 20.456], [0.939, 7.977, 18.619], [-0.856, 5.815, 22.732], [4.395, 8.401, 23.835], [-0.857, 0.565, 22.734], [0.894, 6.931, 22.442], [2.644, 9.695, 24.21], [2.699, 3.038, 20.28], [2.7, 1.515, 16.787], [0.886, 9.411, 20.099], [6.733, 7.479, 17.032], [6.144, 0.565, 22.735], [2.644, 5.816, 22.732], [4.365, 9.432, 20.117], [8.418, 7.129, 11.893], [6.265, 1.255, 16.578], [0.955, 5.414, 18.74], [4.375, 0.227, 18.597], [2.572, 4.613, 11.505], [0.798, 5.298, 14.953], [2.251, 9.527, 13.964], [7.8, 9.598, 16.157], [5.305, 2.017, 14.177], [9.18, 5.75, 13.368], [5.056, 3.395, 11.803], [-0.3, -0.121, 14.776], [7.602, 4.805, 16.114], [3.157, 4.088, 16.286], [9.545, 1.495, 12.892], [4.681, 5.339, 12.866], [2.879, 9.505, 16.654]]}, "notes_on_the_results": {"known_limit": "Where our DFT code holds a lanthanide's 4f shell in the core, it uses pslibrary's PAW files with an added f projector. That projector was set by agreement with VASP, so a repeat in VASP isn't wholly independent. "}, "run_times": ["melt and quench of 2 cells with the learned potential PET-MAD, 64 runs (161 atoms): 2,252 to 5,806 s each on 4 vCPUs (AMD EPYC, Intel Xeon).", "r²SCAN relaxation in our DFT code, 127 runs (161 atoms): 147 to 1,047 s each on 16 vCPUs (AMD EPYC, Intel Xeon).", "HSE06 single point in our DFT code, 4 runs (161 atoms): 501 to 868 s each on 16 vCPUs (AMD EPYC, Intel Xeon)."]}